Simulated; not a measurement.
{"formula": "C8H9BrOS", "space_group": "P-1", "property": "refractive index and optical absorption", "method": {"name": "r²SCAN+rVV10 by independent particles, moved to HSE06's gap, without excitons, local fields, phonons or spin–orbit coupling", "program": "dft", "known_error": "In our tests on three crystals of molecules or rare-gas atoms the refractive index was 6 to 9% too high, partly because their relaxed cells are denser than the measured ones."}, "notes": ["The onsets rest on HSE06's gap, which is too narrow in such crystals, and leave out excitons, which lower a real edge and so take back much of that error, or reverse it. In our two tests, that gap lay 0.3 and 0.4 eV above the measured edge of absorption.", "Coordinates of k are in the reciprocal axes of the conventional cell.", "The remaining notes are on the crystal's structure and ground state.", "In a crystal of molecules, the gap in r²SCAN+rVV10 was typically 35 to 45% narrower than by G₀W₀ in our tests."], "values": {"refractive_index_at_long_wavelengths": 1.75, "electronic_permittivity": 3.08, "refractive_index_at_589_nm": 1.78, "refractive_index_at_589_nm_by_polarisation": {"at 16° from a": 1.74, "at 35° from c": 1.77, "at 37° from b": 1.83}, "birefringence_at_long_wavelengths": 0.086, "birefringence_at_589_nm": 0.095, "abbe_number": 42, "onset_of_direct_absorption_at_1_per_μm_eV": 4.5, "onset_above_band_gap_eV": 0.22, "onset_of_direct_absorption_at_10_per_μm_eV": 5.76, "direct_absorption_at_589_nm_per_μm": 0, "efficiency_of_an_ideal_solar_cell_0.5_μm_thick_by_direct_absorption_percent": 0.0}, "structure": {"cell": {"a": 6.374, "b": 7.519, "c": 8.589, "alpha": 82.34, "beta": 89.38, "gamma": 81.07}, "sites": [["C", "2i", 0.0061, 0.2754, 0.1578], ["C", "2i", 0.0447, 0.2544, 0.4644], ["C", "2i", 0.1046, 0.1756, 0.0538], ["C", "2i", 0.137, 0.2216, 0.3077], ["C", "2i", 0.2962, 0.0625, 0.1391], ["C", "2i", 0.3526, 0.2975, 0.2848], ["C", "2i", 0.4593, 0.1943, 0.1548], ["C", "2i", 0.4664, 0.255, 0.4426], ["H", "2i", -0.0438, 0.1478, 0.5141], ["H", "2i", 0.0619, 0.616, 0.548], ["H", "2i", 0.0736, 0.1846, 0.9292], ["H", "2i", 0.1254, 0.6141, 0.8606], ["H", "2i", 0.3607, 0.9335, 0.1004], ["H", "2i", 0.3864, 0.8818, 0.8055], ["H", "2i", 0.425, 0.6502, 0.5414], ["H", "2i", 0.4786, 0.2826, 0.0462], ["H", "2i", 0.443, 0.8817, 0.5468], ["O", "2i", 0.2212, 0.0341, 0.2984], ["S", "2i", 0.2653, 0.2661, 0.5961], ["Br", "2i", 0.2963, 0.5648, 0.2246]], "relaxed_in": "r²SCAN+rVV10", "starting_structure": "a measured one from the Crystallography Open Database"}, "ground_state": {"method": "r²SCAN+rVV10", "program": "dft", "energy_above_hull_meV_per_atom": 235, "magnetic_order": "none"}, "notes_on_the_results": {"notes": ["Every transition is moved up by 1.02 eV, which makes the least direct gap 4.41 eV, as in HSE06. The band gap in HSE06 is 4.28 eV, and without phonons nothing is absorbed between the two.", "The transition across r²SCAN+rVV10's least direct gap, at the zone-boundary point k = (0.5, 0.5, 0.5), is weak: its Kane energy 2|p|²/m is 0.08 eV, as a mean over polarisations. The first transition at that point whose mean Kane energy is 1 eV or more lies 1.82 eV higher.", "Some polarisation reaches 1 per μm at 4.43 eV, and at 5.51 eV all of them do, a spread of 1.08 eV. The first polarisation lies at 29° from b and the last at 42° from c, 71° apart. In between, the strongest absorption falls back to 1.8 per μm, at 4.78 eV.", "Up to 11 eV, the mean ε₂, smoothed by 0.1 eV, has peaks of 1.5 at 6.0 eV, 0.99 at 6.8 eV, 3.7 at 8.7 eV and 3.9 at 10.4 eV.", "The remaining notes are on the crystal's structure and ground state.", "Its volume ends 7% smaller than in the measured structure from which it began. The calculation leaves out thermal and zero-point expansion."]}, "run_times": {"this_property": ["HSE06 single point with band energies (40 atoms, 12 k-points, bands at 7 k-points): 18 s on 16 vCPUs (AMD EPYC).", "r²SCAN+rVV10 single point with independent-particle optics (40 atoms, 48 k-points, 12-point k-mesh for the optics, 158 bands, k·p interpolation between the k-points): 24 s on 16 vCPUs (AMD EPYC).", "r²SCAN+rVV10 single point with independent-particle optics (40 atoms, 48 k-points, 1 k-point for the optics, 57 empty bands): 22 s on 16 vCPUs (AMD EPYC).", "Together these used 17 vCPU-minutes."]}}